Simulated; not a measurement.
{"formula": "Tl2PuSnTe4", "space_group": "P2/m", "property": "Mössbauer parameters", "of": {"nucleus": "119Sn"}, "method": {"name": "r²SCAN+rVV10", "program": "dft", "known_error": "In our tests its isomer shifts missed 27 measured ones by 0.12 mm/s on average, and its splittings were typically a quarter off, and too large for tin(II)."}, "notes": ["The parameters are for atoms at rest. Velocities are for the γ ray of 23.87 keV. The splitting has the sign of eQVzz, for the excited level's tabulated quadrupole moment Q of −132 mb (Stone, IAEA, INDC(NDS)-0833, 2021).", "The hyperfine field rests on the calculated magnetic order, leaves out its orbital and dipolar parts, and isn't given as a value. At Sb in Pd₂MnSb it was 15% too large (Phys. Rev. C 13, OSTI 7362589).", "The isomer shift is against CaSnO₃ or SnO₂, from the density at the nucleus by a straight line that is fitted to the measured shifts of 27 sites. How well it ranks similar crystals hasn't been tested.", "Spin–orbit coupling is left out, which can move the gradients at and beside Tl, Pu, Sn and Te. In our tests it moved some heavy elements' by next to nothing, and Bi's in Bi₂Se₃ by over half.", "The gradients are those of the magnetic state, whose order, uneven filling of the orbitals or slight distortion can give a site a gradient or an asymmetry that the structure's symmetry forbids.", "The remaining notes are on the crystal's structure and ground state.", "A partly filled 5f shell has several states in r²SCAN, and a calculation can end in one that is up to 0.1 eV per atom above the lowest, with another gap and another ranking of the magnetic orders. In our tests, r²SCAN's volumes for metals with moments on plutonium ran from 6% too small to 10% too large.", "The ground state's moments on plutonium are the spins alone, without the orbital moments that spin–orbit coupling brings. The real moments on plutonium, and their order, may be quite different, and in many such metals they vanish.", "DFT can miss strong correlation in the 5f bands of plutonium, so the real states at the Fermi level may be quite different.", "r²SCAN+rVV10 can give a metal moments that are too large, or that the real one lacks, and can choose the wrong order."], "structure": {"cell": {"a": 7.889, "b": 4.35, "c": 8.33, "beta": 107.42}, "sites": [["Tl", "1a", 0, 0, 0], ["Tl", "1e", 0.5, 0.5, 0], ["Pu", "1f", 0, 0.5, 0.5], ["Sn", "1g", 0.5, 0, 0.5], ["Te", "2m", 0.2383, 0, 0.7213], ["Te", "2n", 0.2566, 0.5, 0.2782]], "relaxed_in": "r²SCAN+rVV10", "starting_structure": "a calculated one from the Alexandria database"}, "values": {"sites": {"Sn": {"isomer_shift_mm_per_s": 3.17, "quadrupole_splitting_mm_per_s": -0.37, "Vzz_1e21_V_per_m2": 4.4, "asymmetry": 0.21, "Vzz_axis": "at 78° to its shortest bond (to Te)", "contact_hyperfine_field_T": null}}}, "ground_state": {"method": "r²SCAN+rVV10", "program": "dft", "energy_above_hull_meV_per_atom": 30, "magnetic_order": "antiferromagnetic"}, "notes_on_the_results": {"notes": ["At Sn, a coarser mesh of k-points changes the quadrupole splitting by 0.03 mm/s.", "At Sn the calculation gives a contact hyperfine field of size 4.9 T.", "By Löwdin's projections, Sn's valence shell holds 1.79 s and 1.96 p electrons, of which the p orbital along the axis of Vzz holds 0.62 electrons, and the two across it 0.67 each on average. These counts move charge from anions to cations, so they compare only between sites with like neighbours, and to about 0.03 electron. In our tests an imbalance of under 0.2 electron followed the gradient poorly. In a few test crystals an s electron was worth about +3.6 mm/s of shift, and a p electron −0.4."]}, "run_times": {"this_property": ["r²SCAN+rVV10 single point with electric field gradients, with its SCF unconverged (16 atoms, 352 k-points, spin-polarised): 13 min on 16 vCPUs (AMD EPYC).", "r²SCAN+rVV10 single point with electric field gradients (16 atoms, 352 k-points, spin-polarised): 18 min on 16 vCPUs (Intel Xeon).", "r²SCAN+rVV10 single point with electric field gradients (16 atoms, 168 k-points, spin-polarised): 9.6 min on 32 vCPUs (Intel Xeon).", "r²SCAN+rVV10 single point (16 atoms, 168 k-points, spin-polarised): 12 min on 32 vCPUs (Intel Xeon).", "Together these used 20 vCPU-hours."]}}